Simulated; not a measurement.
{"formula": "La8GeSe3S4", "space_group": "R-3m", "property": "band gap", "method": {"name": "HSE06, without phonons or spin–orbit coupling", "program": "dft", "known_error": "In our tests HSE06 closed several narrow gaps, of up to 0.3 eV, and an optical one of 0.75 eV. A zero can also be false where the real crystal has a lower symmetry."}, "notes": ["The calculation keeps the crystal's symmetry, so it could miss a gap that needs orbitals or charges to order, or atoms to pair."], "values": {"band_gap_eV": 0.0}, "structure": {"cell": {"a": 8.49, "c": 20.772}, "sites": [["La", "6c", 0, 0, 0.2447], ["La", "18h", 0.1638, 0.8362, 0.0866], ["Ge", "3a", 0, 0, 0], ["Se", "9e", 0.5, 0, 0], ["S", "3b", 0, 0, 0.5], ["S", "9d", 0.5, 0, 0.5]], "relaxed_in": "r²SCAN+rVV10", "starting_structure": "a calculated one from the Alexandria database"}, "ground_state": {"method": "r²SCAN+rVV10", "program": "dft", "energy_above_hull_meV_per_atom": 12, "band_gap_eV": 0.0, "magnetic_order": "none"}, "run_times": {"this_property": ["HSE06 single point with band energies (16 atoms, 50 k-points, bands at 10 k-points): 65 s on 16 vCPUs (AMD EPYC)."]}}